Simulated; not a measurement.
{"formula": "Cu2HgI4", "space_group": "P-42m", "property": "spin–orbit splittings at the band edges", "method": {"name": "r²SCAN with spin–orbit coupling", "program": "dft", "known_error": "In our tests on 11 semiconductors with no atom heavier than tellurium, r²SCAN's split-off energies were typically 5% under the measured ones (in Carrier and Wei, arXiv:cond-mat/0403409), while its gaps are usually too narrow, and its spin splittings have had only one test against measurement (Sakano et al., arXiv:1205.3005)."}, "notes": ["The bands, and so the gap, were made self-consistent with spin–orbit coupling, with no atom moved.", "The remaining notes are on the crystal's structure and ground state.", "r²SCAN binds monovalent Cu in halides too weakly against divalent Cu and the metal, by 0.3 to 0.5 eV for each Cu atom in our tests against measurement. So it makes the real CuCl, CuBr and CuI unstable, and halides with less Cu too stable.", "r²SCAN+rVV10 puts Cu's and Ag's filled d levels too high, so such a compound's gap is typically 1 to 2 eV too narrow, and can close.", "With spin–orbit coupling a gap in r²SCAN+rVV10 is usually too narrow, so it needn't be nearer the real one than the gap without."], "caution": "Some of these results are doubtful; see the notes after them.", "structure": {"cell": {"a": 6.037, "c": 6.227}, "sites": [["Cu", "2e", 0.5, 0, 0], ["Hg", "1b", 0.5, 0.5, 0.5], ["I", "4n", 0.2308, 0.2308, 0.2371]], "relaxed_in": "r²SCAN+rVV10", "starting_structure": "a calculated one from the Materials Project"}, "values": {"r²SCAN_gap_without_the_coupling_eV": 0.6, "r²SCAN_gap_with_the_coupling_eV": 0.49, "valence_top_at": "Γ", "conduction_bottom_at": "A", "valence_split_off_energy_eV": 0.41, "valence_spin_splitting_meV": 0, "valence_spin_splitting_coefficient_α_eV_Å": 0.09, "conduction_spin_splitting_meV": 0, "conduction_spin_splitting_coefficient_α_eV_Å": 0.17}, "measured": ["Measured on Cu2HgI4 (I-42m): band gap 1.96 eV (film, optical measurement)."], "ground_state": {"method": "r²SCAN+rVV10", "program": "dft", "energy_above_hull_meV_per_atom": 10, "magnetic_order": "none"}, "notes_on_the_results": {"notes": ["r²SCAN's gap with the coupling, 0.49 eV, is well under HSE06's with spin–orbit coupling, 1.23, which can make the spin splittings many times too large.", "Without the coupling, the valence edge at Γ has three levels within 33 meV. With it, the second pair of levels there lies 33 meV lower than the first, and the third 427 meV lower. That fits one threefold level which the crystal field has split, with a split-off energy of 409 meV, though the levels' orbitals weren't examined.", "Without the coupling, the conduction edge isn't a threefold level that lies clear of the other bands, so it gets no split-off energy.", "Spins at the valence edge: the band's two branches lie within 1 meV of each other. Near Γ they part by 2αk, with a linear coefficient α of 0.09 eV Å across [0 0 1] and next to nothing along it. The spins turn the opposite way to k as k goes round the point, in Dresselhaus's pattern. Their component along any one axis makes up at most 50% of their squared length, with each direction of k weighted by its splitting squared. Rashba's pattern makes up 0% of the spins' squared length, with the same weights.", "Spins at the conduction edge: the band's two branches lie within 1 meV of each other. Near A they part by 2αk, with a linear coefficient α of 0.17 eV Å across [0 0 1] and next to nothing along it. The spins turn the opposite way to k as k goes round the point, in Dresselhaus's pattern. Their component along any one axis makes up at most 50% of their squared length, with each direction of k weighted by its splitting squared. Rashba's pattern makes up 0% of the spins' squared length, with the same weights."]}, "run_times": {"this_property": ["r²SCAN single point, 2 runs (7 atoms): 8 s (48 k-points) and 14 s (180 k-points) on 4 vCPUs (AMD EPYC).", "r²SCAN single point with band energies, 2 runs (7 atoms, 5×5×5 k-mesh): 11 s (bands at 6 k-points) and 24 s (bands at 78 k-points) on 4 vCPUs (AMD EPYC).", "r²SCAN+SOC single point with band energies (7 atoms, 5×5×5 k-mesh, with a search for the band edges over many further k-points): 57 s on 16 vCPUs (AMD EPYC).", "Together these used 19 vCPU-minutes."]}}